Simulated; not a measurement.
{"formula": "KAl3(SO4)2(OH)6", "space_group": "R-3m", "property": "sound speeds, the Debye temperature, and rough estimates of the thermal conductivity", "method": {"name": "Christoffel's equation for sound, starting from the crystal as relaxed in rev-vdW-DF2", "program": "VASP 6.6.1", "run_in": "rev-vdW-DF2", "by_quantity": ["Debye temperature, longitudinal speed of sound, transverse speed of sound: rev-vdW-DF2, from the elastic constants"], "in_general": "The elastic constants, from strained cells in the ground state's own method, give the speeds and the Debye temperature. Cahill's model gives the conductivity of a glass, and Slack's formula a rough one for the crystal, with no scattering calculated and the anharmonicity guessed from Poisson's ratio. In our test on 51 measured crystals, with r²SCAN's elastic constants, Slack's was typically off by a factor of 2.6, either way. The ground state's own program gives the stresses. Our own scripts fit the elastic constants to them, and apply the published formulas."}, "values": {"longitudinal_sound_speed_of_a_polycrystal_in_km/s": 6.94, "shear_sound_speed_of_a_polycrystal_in_km/s": 4.34, "Debye_mean_of_the_sound_speeds_in_km/s": 4.7, "highest_sound_speed_in_any_direction_in_km/s": 8.14, "lowest_sound_speed_in_any_direction_in_km/s": 3.84, "acoustic_impedance_of_a_polycrystal_in_MRayl": 19.5, "Debye_temperature_from_the_elastic_constants_in_K": 663, "least_lattice_thermal_conductivity_at_300_K_by_Cahill's_model_in_W/(m_K)": 1.5, "lattice_thermal_conductivity_at_300_K_by_Slack's_formula_in_W/(m_K)": 8.4}, "structure": {"cell": {"a": 7.023, "c": 17.164}, "sites": [["K", "3a", 0, 0, 0], ["Al", "9d", 0.5, 0, 0.5], ["H", "18h", 0.1359, 0.8641, 0.5539], ["S", "6c", 0, 0, 0.3053], ["O", "6c", 0, 0, 0.3912], ["O", "18h", 0.1159, 0.8841, 0.7243], ["O", "18h", 0.1262, 0.8738, 0.1399]], "relaxed_in": "rev-vdW-DF2", "starting_structure": "a measured one from the Crystallography Open Database"}, "notes_on_the_results": {"notes": ["Sound, from the elastic constants by VASP's rev-vdW-DF2: in a polycrystal 6.94 km/s lengthwise and 4.34 in shear, from a bulk modulus of 65.0 GPa, a shear modulus of 53.0 GPa and a density of 2.81 g/cm³. Its acoustic impedance is 19.5 MRayl.", "The three waves' speeds in km/s are 8.13, 4.99 and 4.04 along a; 5.14, 4.08 and 4.08 along c. Over all directions they range from 3.84 to 8.14.", "Debye temperature: 663 K, from a mean speed of 4.70 km/s, which is over the single crystal's directions and weights the slowest waves most.", "Cahill's model gives 1.50 W/(m K) at 300 K for the conductivity that its lattice would have as a glass, which is roughly the least that it could have.", "Slack's formula gives 8.4 W/(m K) at 300 K, for 26 atoms in the primitive cell and a Grüneisen parameter of 1.21, which is only guessed from Poisson's ratio, 0.18. No scattering of phonons was calculated."]}, "run_times": {"this_calculation": ["The learned potential PET-OMat, finite-difference Hessian to precondition DFT's relaxation, 5 runs (26 atoms): 9 to 13 s each on 4 vCPUs (AMD EPYC), summing to 59 s.", "VASP, rev-vdW-DF2 relaxation in a fixed cell for the elastic constants, 5 runs (26 atoms, 4×4×4 k-mesh): from 92 s (2 steps) to 6.1 min (4 steps) on 32 vCPUs, summing to 21 min.", "Together these used 11 vCPU-hours."]}}